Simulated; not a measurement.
{"formula": "Ag2ZnAlF7", "space_group": "Imma", "property": "point defect", "of": {"defect": "Al vacancy"}, "method": {"name": "r²SCAN supercell at one k-point, searched from several starting structures in PBEsol, corrected for its size, and set against HSE06's band edges", "program": "VASP 6.6.1, with our DFT code for the band edges and the permittivity, and pydefect 0.10.1 for the correction"}, "notes": ["Each charge's spin was chosen at a k-point that splits degenerate levels, and in PBEsol unless another came close there, so a higher one may be the true one. Only the nearest neighbours are listed, so longer bonds may be left out.", "The remaining notes are on the crystal's structure and ground state.", "r²SCAN puts Cu's and Ag's filled d levels too high, so such a compound's gap is typically 1 to 2 eV too narrow, and can close."], "caution": "Some of these results are doubtful; see the notes after them.", "structure": {"cell": {"a": 7.204, "b": 10.119, "c": 7.611}, "sites": [["Ag", "4a", 0, 0, 0], ["Ag", "4c", 0.25, 0.25, 0.25], ["Zn", "4d", 0.25, 0.25, 0.75], ["Al", "4b", 0, 0, 0.5], ["F", "4e", 0, 0.25, 0.8639], ["F", "8h", 0, 0.0868, 0.2893], ["F", "16j", 0.1801, 0.1105, 0.5718]], "relaxed_in": "r²SCAN", "starting_structure": "a calculated one from the Materials Cloud three-dimensional crystals database, as copied in the data set Massive Atomic Diversity"}, "values": {"stable_charges": null, "transition_levels": null, "formation_energy_with_fermi_level_at_valence_band_top_eV": null, "formation_energy_with_fermi_level_in_mid_gap_eV": null}, "ground_state": {"method": "r²SCAN", "program": "our DFT code", "energy_above_hull_meV_per_atom": 1, "magnetic_order": "none"}, "notes_on_the_results": {"notes": ["Charges from +1 to −3 were calculated, in a supercell of 88 atoms whose images lie 10.5 Å apart. There, at one mean-value k-point, away from Γ, VASP relaxed 32 defect structures with PBEsol, and then, with r²SCAN, the best at each charge that the defect held. A relaxation stops, often at its first step in the second functional, once it is predicted to gain under 4 meV more in the first or 8 meV in the second, and that gain is counted. One that runs out of steps may have up to 50 meV left. The size correction (after Kumagai and Oba) uses a static permittivity taken as 8 to 26 by axis. In our DFT code's perturbation theory with r²SCAN a polar vibration is too near zero in frequency to fix the permittivity, and that vibration is taken as real and very soft.", "The band edges are HSE06's, by our DFT code, 3.9 eV apart. Aligned by the mean electrostatic potential, HSE06's valence-band top lies 1.13 eV below r²SCAN's, and its conduction-band bottom 0.56 eV above r²SCAN's, whose gap is 2.18 eV with the supercell's settings. Unless it is said below, a deep level stays put while those edges move, so its depth changes by that edge's shift.", "The defect's levels aren't settled, since at a charge of +1 and −1 a run didn't finish or didn't settle, and at a charge of 0 the whole cell rearranged. Started from the same rearrangement, the perfect supercell gains nothing that matters in PBEsol, so the rearrangement is the defect's own, and reaches too far for this cell.", "The study goes on without counting those runs of the defect, so none of the numbers below is settled. As the Fermi level rises through the gap, the defect's charge goes from 0 to −1, then −2, then −3. (0/−1) lies 1.27 eV above the valence-band top and 2.60 eV below the conduction-band bottom. (−1/−2) lies 1.66 eV above the valence-band top and 2.21 eV below the conduction-band bottom. (−2/−3) lies 2.17 eV above the valence-band top and 1.70 eV below the conduction-band bottom.", "At a charge of −3, one F atom nearby moves 1.1 Å away from the site, and then has 3 Ag at 2.20 to 2.24 Å, while one other F atom moves 1.1 Å away from the site. At a charge of −2, with one unpaired electron and 58% of the atoms' spin on two Ag and two F, its 6 nearest F (at first 1.80 to 1.83 Å away) move by 0.2 to 0.9 Å outwards. At a charge of −1, with two unpaired electrons and 67% of the atoms' spin on five Ag and two F, one F atom nearby moves 1.0 Å away from the site, and then has 3 Ag at 2.14 to 2.21 Å, while 5 other F atoms move 0.6 to 0.9 Å. At a charge of 0, with three unpaired electrons, its 6 nearest F (at first 1.80 to 1.83 Å away) move by 0.4 to 0.9 Å outwards.", "Formation energy, not settled: 1.34 eV with the Fermi level in mid-gap (2.27 eV at the valence-band top and −4.24 eV at the conduction-band bottom), under the conditions of growth that favour the defect most, with a chemical potential, counted from the element at 0 K, of −10.84 eV for Al, in equilibrium with solid Ag₂AlF₅ from Alexandria, solid AgF₂ from the Materials Project and solid AlF₃ from the Materials Project. Under the conditions that favour it least, it costs 2.38 eV more. Where the energy is below zero, the defect would form until it had moved the Fermi level. These energies put the crystal 1 meV per atom above its competing phases of other formulas, which is within the functional's error, so it is taken as level with them, which narrows the chemical potentials' range or fixes them.", "At a charge of −3 the defect can capture a hole from the valence-band top, which frees 2.17 eV. Its luminescence isn't settled, since its levels aren't, so these numbers are only for information. The atoms then move, by 3.6 amu^½ Å in mass-weighted distance, and give 0.70 eV to phonons, so the emission peaks at 1.47 eV. Of that relaxation, 0.53 eV is the correction for the cell's size, mostly for the ions' polarisation beyond it. The motion and its forces are only those within the cell. By the forces that set off that motion, the phonons' mean energy is 27 meV, and so the Huang–Rhys factor is 26. That makes the band 0.33 eV wide at half its height in the cold, and 0.47 eV at 300 K. The two states' parabolas cross 0.77 eV up, which is the classical barrier to capture without light. Any error in HSE06's gap passes into these energies.", "At a charge of +1, 0, −1 and −2 at least one starting structure didn't settle, or rearranged the whole cell, and is left out. At a charge of −1 or above, the vacancy's holes can bond the anions around it in many ways. So further starting structures brought those anions together, or moved one towards the empty site. The most promising new structures, if any, were also relaxed in r²SCAN, and count where it finds them clearly lower. A still lower one isn't ruled out. Not every starting structure settled in the search for a distortion that traps a hole at a charge of −3, so a lower state at a charge of −2 may have been missed.", "These further numbers aren't settled. At a charge of −2 the search for a trapped hole found one that is bound by 2.94 eV, but without the hole that structure relaxes in PBEsol to 0.21 eV below the counted one at −3."], "on_the_method": {"known_error": "This sort of defect wasn't checked systematically, but donors' levels deeper than 0.1 eV were 0.4 eV from measured ones on average, and anion vacancies' 0.6 eV; formation energies were 0.5 eV off for Schottky and Frenkel pairs, nearly all in halides, and a like calculation of neutral oxygen vacancies was 0.8 eV off."}}, "run_times": {"this_property": ["Our DFT code, r²SCAN single point (22 atoms, 45 k-points): 12 s on 4 vCPUs (Intel Xeon).", "Our DFT code, HSE06 single point with band energies (22 atoms, 45 k-points, bands at 1 k-point): 78 s on 16 vCPUs (Intel Xeon).", "Our DFT code, r²SCAN single point with band energies (22 atoms, 4×4×4 k-mesh, bands at 4 k-points): 20 s on 4 vCPUs (Intel Xeon).", "Our DFT code, r²SCAN DFPT Γ-point phonons, permittivity and Born charges with their ground state (22 atoms, 72 k-points, further k-points of its own for the field's response): 2.7 min on 16 vCPUs (AMD EPYC).", "pydefect, finite-size charge corrections, 35 runs: 2 to 4 s each on 4 vCPUs, summing to 80 s.", "Its runs, timed or not, include those on the perfect crystal, and any on an element, but not those behind its hull of competing phases."]}}